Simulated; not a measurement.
{"formula": "W2MoSe6", "space_group": "P-6m2", "property": "point defect", "of": {"defect": "W on Mo's site"}, "method": {"name": "r²SCAN+rVV10 supercell at one k-point, searched from several starting structures in PBEsol, corrected for its size, and set against HSE06's band edges", "program": "VASP 6.6.1, with our DFT code for the band edges and the permittivity, and pydefect 0.10.1 for the correction"}, "notes": ["Charges from +2 to −2 were calculated, in a supercell of 81 atoms whose images lie 9.9 Å apart. There, at one mean-value k-point, away from Γ, VASP relaxed 14 defect structures with PBEsol, and then, with r²SCAN+rVV10, the best at each charge that the defect held. A relaxation stops, often at its first step in the second functional, once it is predicted to gain under 4 meV more in the first or 8 meV in the second, and that gain is counted. One that runs out of steps may have up to 50 meV left. The size correction (after Kumagai and Oba) uses a static permittivity of 5.6 to 14.7 by axis.", "Where W has a partly filled d or f shell, its levels are less sure, since r²SCAN misplaces such a shell.", "Each charge's spin was chosen at a k-point that splits degenerate levels, and in PBEsol unless another came close there, so a higher one may be the true one. An electron that might trap itself beside it wasn't sought. Only the nearest neighbours are listed, so longer bonds may be left out.", "The remaining notes are on the crystal's structure and ground state.", "The gap in r²SCAN+rVV10 is typically 20 to 30% too narrow, by our tests."], "values": {"host_band_gap_eV": 1.53, "stable_charges": [0], "transition_levels": [], "formation_energy_with_fermi_level_at_valence_band_top_eV": {"0": 0.01}, "formation_energy_with_fermi_level_in_mid_gap_eV": 0.01, "growth_for_these_energies": {"favours_the_defect": "most", "chemical_potentials_from_elements_at_0_K_eV": {"W": 0.0, "Mo": -0.42}, "in_equilibrium_with": ["the phases into which the crystal would decompose, in its place", "solid W₃MoSe₈ from the Materials Project", "solid WMoSe₄ from the Materials Project"]}}, "structure": {"cell": {"a": 3.301, "c": 20.302}, "sites": [["W", "2g", 0, 0, 0.3232], ["Mo", "1c", "1/3", "2/3", 0], ["Se", "2g", 0, 0, 0.0817], ["Se", "2h", "1/3", "2/3", 0.2412], ["Se", "2h", "1/3", "2/3", 0.4052]], "relaxed_in": "r²SCAN+rVV10", "starting_structure": "a calculated one from the Alexandria database"}, "ground_state": {"method": "r²SCAN+rVV10", "program": "our DFT code", "energy_above_hull_meV_per_atom": 11, "magnetic_order": "none"}, "notes_on_the_results": {"notes": ["Aligned by the mean electrostatic potential, HSE06's valence-band top lies 0.20 eV below r²SCAN+rVV10's, and its conduction-band bottom 0.21 eV above r²SCAN+rVV10's, whose gap is 1.13 eV with the supercell's settings. These values leave out spin–orbit coupling, which narrows the ground state's gap by 0.08 eV. Unless it is said below, a deep level stays put while those edges move, so its depth changes by that edge's shift.", "The defect is neutral at every Fermi level, with no level in the gap.", "At a charge of 0, it has 6 Se at 2.53 Å, where Mo had 6 Se at 2.53 Å.", "These energies put the crystal 9 meV per atom above its competing phases of other formulas, which is within the functional's error, so it is taken as level with them, which narrows the chemical potentials' range or fixes them.", "The remaining notes are on the crystal's structure and ground state.", "The crystal lies 11 meV per atom above another structure of this formula, one from our own calculations in space group Cmcm."], "on_the_method": {"known_error": "This sort of defect wasn't checked systematically, but donors' levels deeper than 0.1 eV were 0.4 eV from measured ones on average, and anion vacancies' 0.6 eV; formation energies were 0.5 eV off for Schottky and Frenkel pairs, nearly all in halides, and a like calculation of neutral oxygen vacancies was 0.8 eV off."}}, "run_times": {"this_property": ["Our DFT code, r²SCAN single point, 2 runs (9 atoms): 13 s (98 k-points) and 17 s (242 k-points) on 4 vCPUs (AMD EPYC).", "Our DFT code, r²SCAN single point with band energies, 2 runs (9 atoms, 98 k-points): 18 s (bands at 23 k-points) and 23 s (bands at 47 k-points) on 4 vCPUs (AMD EPYC).", "Our DFT code, HSE06 single point with band energies (9 atoms, 128 k-points, bands at 3 k-points): 95 s on 16 vCPUs (Intel Xeon).", "Our DFT code, r²SCAN single point with band energies (9 atoms, 162 k-points, bands at 4 k-points): 18 s on 4 vCPUs (Intel Xeon).", "Our DFT code, r²SCAN DFPT Γ-point phonons, permittivity and Born charges with their ground state (9 atoms, 200 k-points, further k-points of its own for the field's response): 99 s on 16 vCPUs (Intel Xeon).", "pydefect, finite-size charge corrections, 11 runs: 2 to 3 s each on 4 vCPUs (Intel Xeon), summing to 24 s.", "Its runs, timed or not, include those on the perfect crystal, and any on an element, but not those behind its hull of competing phases."]}}